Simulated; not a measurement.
{"formula": "CaLuCuSe3", "space_group": "Cmcm", "property": "spin–orbit splittings at the band edges", "method": {"name": "r²SCAN with spin–orbit coupling", "program": "dft", "known_error": "In our tests on 11 semiconductors with no atom heavier than tellurium, r²SCAN's split-off energies were typically 5% under the measured ones (in Carrier and Wei, arXiv:cond-mat/0403409), while its gaps are usually too narrow, and its spin splittings have had only one test against measurement (Sakano et al., arXiv:1205.3005)."}, "notes": ["The bands, and so the gap, were made self-consistent with spin–orbit coupling, with no atom moved.", "The crystal has an inversion, which with time reversal keeps every level twofold, so no band's spins are split.", "Coordinates of k are in the reciprocal axes of the conventional cell.", "The remaining notes are on the crystal's structure and ground state.", "r²SCAN puts Cu's and Ag's filled d levels too high, so such a compound's gap is typically 0.6 to 1.1 eV too narrow, and can close."], "values": {"r²SCAN_gap_without_the_coupling_eV": 1.36, "r²SCAN_gap_with_the_coupling_eV": 1.3, "valence_top_at": "Γ", "conduction_bottom_at": "zone-boundary point k = (0, 1, 0)", "valence_split_off_energy_eV": 0.21, "valence_spin_splitting_meV": 0, "valence_spin_splitting_coefficient_α_eV_Å": 0, "conduction_spin_splitting_meV": 0, "conduction_spin_splitting_coefficient_α_eV_Å": 0}, "structure": {"cell": {"a": 3.954, "b": 13.141, "c": 10.42}, "sites": [["Ca", "4c", 0, 0.2431, 0.25], ["Lu", "4a", 0, 0, 0], ["Cu", "4c", 0, 0.525, 0.25], ["Se", "4c", 0, 0.9131, 0.25], ["Se", "8f", 0, 0.3595, 0.5686]], "relaxed_in": "r²SCAN", "starting_structure": "a calculated one, made by putting other elements into a structure from the Materials Project or the Crystallography Open Database and relaxing it with the learned potential PET-OMat"}, "ground_state": {"method": "r²SCAN", "program": "dft", "energy_above_hull_meV_per_atom": 3, "magnetic_order": "none"}, "notes_on_the_results": {"notes": ["Without the coupling, the valence edge at Γ has three levels within 251 meV. With it, the second pair of levels there lies 89 meV lower than the first, and the third 353 meV lower. That fits one threefold level which the crystal field has split, with a split-off energy of 210 meV, though the levels' orbitals weren't examined.", "Without the coupling, the conduction edge isn't a threefold level that lies clear of the other bands, so it gets no split-off energy."]}, "run_times": {"this_property": ["r²SCAN+SOC single point with band energies (12 atoms, 48 k-points, with a search for the band edges over many further k-points): 24 s on 16 vCPUs (Intel Xeon)."]}}